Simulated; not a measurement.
{"formula": "RbAgScCl5", "space_group": "C2/c", "property": "effective masses", "method": {"name": "r²SCAN+rVV10 without spin–orbit coupling or phonons, as the bare bands' conductivity masses, averaged over each edge's carriers at 300 K", "program": "The DFT code and BoltzTraP2 26.3.1", "known_error": "In our tests against HSE06 with spin–orbit coupling, r²SCAN's mean masses were 8% off for the electrons of 12 semiconductors and 13% off for the holes of nine, which were mostly too light."}, "notes": ["A carrier's mass is the harmonic mean over directions.", "The distance to the next band is the least at one k-point, among the states within 0.1 eV of the edge.", "A density-of-states mass gives the effective density of states at 300 K, and can lie under the conductivity mass where a band isn't parabolic.", "The remaining notes are on the crystal's structure and ground state.", "r²SCAN+rVV10 puts Cu's and Ag's filled d levels too high, so such a compound's gap is typically 1 to 2 eV too narrow, and can close."], "structure": {"cell": {"a": 8.108, "b": 11.925, "c": 9.434, "beta": 105.73}, "sites": [["Rb", "4e", 0, 0.3477, 0.25], ["Ag", "4e", 0, 0.6675, 0.25], ["Sc", "4a", 0, 0, 0], ["Cl", "4e", 0, 0.071, 0.25], ["Cl", "8f", 0.1003, 0.1892, 0.5867], ["Cl", "8f", 0.1965, 0.4406, 0.9646]], "relaxed_in": "r²SCAN+rVV10", "starting_structure": "a calculated one from the Alexandria database"}, "values": {"electron_mass_mₑ": 1.7, "electron_masses_by_direction_mₑ": {"normal to the ab plane": 0.92, "along a": 2.7, "along b": 2.9}, "electron_density_of_states_mass_mₑ": 1.6, "effective_density_of_conduction_states_at_300_K_per_cm3": 5.2e+19, "conduction_bottom_at": "Γ", "distance_to_the_next_conduction_band_eV": 0.18, "hole_mass_mₑ": 2.7, "hole_masses_by_direction_mₑ": {"at 10° from the normal to the bc plane": 2.0, "along b": 2.9, "at 10° from c": 4.0}, "hole_density_of_states_mass_mₑ": 2.4, "effective_density_of_valence_states_at_300_K_per_cm3": 9.1e+19, "valence_top_at": "Γ", "distance_to_the_next_valence_band_eV": 0.11}, "ground_state": {"method": "r²SCAN+rVV10", "program": "dft", "energy_above_hull_meV_per_atom": 44, "magnetic_order": "none"}, "run_times": {"this_property": ["r²SCAN+rVV10 single point with band energies, 5 runs (16 atoms, 24 k-points): from 6 s (bands at 39 k-points) to 59 s (bands at 245 k-points) on 16 vCPUs, summing to 2.3 min.", "BoltzTraP2, band interpolation and Boltzmann transport (16 atoms, 8 bands, 433 irreducible k-points): 4 s on 4 vCPUs (Intel Xeon).", "Together these used 37 vCPU-minutes."]}}